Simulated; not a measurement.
{"formula": "Cs3RbTl2Br6", "space_group": "C2/m", "property": "relaxed structure and formation energy", "method": {"name": "r²SCAN+rVV10", "program": "our DFT code"}, "notes": ["A learned potential took the relaxation's first steps, and DFT finished it. No distortion of lower symmetry was looked for, except any that an order of spins or orbitals brings, so the crystal may be unstable against one.", "The values with spin–orbit coupling rest on a further run, with no atom moved. All the others leave it out. In our tests on six compounds, our DFT code and VASP differed by 0.01 eV per atom on average in the coupling's effect on the formation energy.", "The hull is built from a list of measured and predicted phases of these elements, in the same method. Most of those were relaxed by a learned potential and then loosely by DFT, which in a few left the potential's cell as it was.", "Without spin–orbit coupling, which lowers free atoms of Tl, Pb, Bi and Po, the cohesive energy is too high.", "A label such as Cs1 counts that element's sites, in the structure's order.", "The formation energy is relative to bcc Cs, bcc Rb, hcp Tl and solid Br₂.", "Our list of phases has no other structure of this formula, so none was compared.", "Without spin–orbit coupling, the gap in r²SCAN+rVV10 of a halide of Tl or Pb is typically about 10% too narrow.", "With spin–orbit coupling a gap in r²SCAN+rVV10 is usually too narrow, so it needn't be nearer the real one than the gap without."], "values": {"formation_energy_eV_per_atom": -1.639, "energy_above_hull_meV_per_atom": 40, "cohesive_energy_eV_per_atom": 3.04, "band_gap_eV": 3.94, "gap_is_direct": false, "least_direct_gap_eV": 3.96, "density_g_per_cm3": 4.54, "volume_Å3_per_atom": 41.82, "magnetic_order": "none", "formation_energy_with_spin_orbit_eV_per_atom": -1.609, "band_gap_with_spin_orbit_eV": 3.7, "least_direct_gap_with_spin_orbit_eV": 3.72, "dimensions_of_bonding": 3, "is_polar": false, "nearest_neighbours_Å": {"Tl–Br": 3.36, "Rb–Br": 3.4, "Cs–Br": 3.55}, "neighbours": {"Cs1": "6 Br (2 at 3.55 and 4 at 3.59 Å) [CsBr₆ octahedron, angles 86 to 94°]", "Cs2": "6 Br (2 at 3.55 and 4 at 3.59 Å) [CsBr₆ octahedron, angles 86 to 94°]", "Rb": "6 Br (2 at 3.40 and 4 at 3.41 Å) [RbBr₆ octahedron, angles 86 to 94°]", "Tl": "6 Br at 3.36 Å [TlBr₆ octahedron, angles 86 to 93°]", "Br1": "2 Tl at 3.36 Å, 1 Rb at 3.40 Å and 3 Cs (1 at 3.55 and 2 at 3.59 Å)", "Br2": "2 Tl at 3.36 Å, 1 Rb at 3.41 Å and 3 Cs (1 at 3.55 and 2 at 3.59 Å)"}, "lowest_mixture_of_other_formulas": [{"formula": "CsBr", "space_group": "Pm-3m", "share_of_atoms": 0.5, "formation_energy_eV_per_atom": -2.06, "structure_is_from": "the Materials Project"}, {"formula": "TlBr", "space_group": "Pm-3m", "share_of_atoms": 0.333, "formation_energy_eV_per_atom": -0.954, "structure_is_from": "the Materials Project"}, {"formula": "RbBr", "space_group": "Pm-3m", "share_of_atoms": 0.167, "formation_energy_eV_per_atom": -1.985, "structure_is_from": "the Materials Project"}], "energy_above_that_mixture_meV_per_atom": 40}, "structure": {"cell": {"a": 8.493, "b": 14.714, "c": 8.515, "beta": 109.43}, "sites": [["Cs", "2a", 0, 0, 0], ["Cs", "4g", 0, 0.3339, 0], ["Rb", "2d", 0, 0.5, 0.5], ["Tl", "4h", 0, 0.1669, 0.5], ["Br", "4i", 0.238, 0, 0.7278], ["Br", "8j", 0.2452, 0.3311, 0.7286]], "relaxed_in": "r²SCAN+rVV10", "before_relaxation": {"source": "a calculated one from the Alexandria database", "space_group": "C2/m", "cell": {"a": 8.705, "b": 15.077, "c": 8.69, "beta": 109.48}, "sites": [["Cs", "2a", 0, 0, 0], ["Cs", "4g", 0, 0.3333, 0], ["Rb", "2d", 0, 0.5, 0.5], ["Tl", "4h", 0, 0.1666, 0.5], ["Br", "4i", 0.239, 0, 0.731], ["Br", "8j", 0.2458, 0.3309, 0.73]]}}, "notes_on_the_results": {"notes": ["Through its 6 Br, Tl shares edges with 3 Tl. That count leaves out Cs and Rb.", "The RbBr in the mixture lies 3 meV per atom below its usual form, which is in space group Fm-3m (COD 9009737).", "No moments survive from a start with parallel spins.", "The band gap is indirect, from a point near k = (0.16, 0.04, −0.22) to the zone-boundary point k = (0, 0, 0.5). At their nearest, the two edges' k-points lie 0.29 Å⁻¹ apart. The least direct gap lies at the zone-boundary point k = (0, 0, 0.5). Here k is in the reciprocal axes of the conventional cell."], "on_the_method": {"known_error": "On compounds with a large volume per atom in our tests, it missed measured formation enthalpies by 0.06 eV per atom and volumes by 1.7% on average. Its competing phases and elements may have used any of our builds. Put on one zero, their energies agreed within 0.13 meV per atom in nine of ten, but about one magnetic run in fifty ended in another state."}}, "run_times": {"relaxation_and_ground_state": ["The learned potential PET-MAD, first guess at the structure, which DFT may not use (12 atoms): 8 s on 4 vCPUs (AMD EPYC).", "Our DFT code, r²SCAN+rVV10 single point (12 atoms, 3×3×3 k-mesh, spin-polarised): 8 s on 16 vCPUs (AMD EPYC).", "Our DFT code, r²SCAN+rVV10 single point (12 atoms, 18 k-points): 16 s on 4 vCPUs (Intel Xeon).", "Our DFT code, r²SCAN+rVV10 relaxation, 2 runs (12 atoms): 11 s (100 k-points, 2 steps) and 13 s (3×3×3 k-mesh, 6 steps) on 16 vCPUs (Intel Xeon).", "Our DFT code, r²SCAN+rVV10 single point with band energies, 3 runs (12 atoms, 3×3×3 k-mesh): from 12 s (bands at 50 k-points) to 15 s (bands at 75 k-points) on 16 vCPUs (Intel Xeon), summing to 39 s.", "Our DFT code, r²SCAN+rVV10+SOC single point with band energies, 2 runs (12 atoms, 18 k-points): 12 s (with a search for the band edges over many further k-points) and 13 s (bands at 11 k-points) on 16 vCPUs.", "Together these used 27 vCPU-minutes."]}}